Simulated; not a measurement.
{"formula": "Ti6Co2N", "space_group": "P2_1/c", "property": "optical response and colour of a metal", "method": {"name": "r²SCAN", "program": "dft", "known_error": "In our tests on 21 metals, its reflectance near 633 nm missed the measured one by 4 percentage points in the median, but by 19 to 28 in copper, TiN and AuAl₂, and in an earlier test by 38 in VN."}, "notes": ["The spectrum is that of independent particles, without local fields or spin–orbit coupling. The free electrons' damping isn't calculated, but taken as 0.1 eV. The transitions between bands are smeared by 0.1 eV, and their lifetimes, which would smooth peaks and dips, are left out.", "A reflectance is a flat surface's at normal incidence, and the colour is that of its mirror reflection in daylight. They and ε are means over polarisations. The film is free-standing and has that mean ε, and the sunlight is AM1.5G. The sphere is far smaller than the wavelength, and a value for a range is a mean over photon energy.", "The lowest plasmon is taken as the first energy at which ε₁ rises through zero with an ε₂ under 2, or under 5 if that zero is sharp. The strongest peak of energy loss can lie far higher. Over 8 eV ε₁ often grazes zero, so the plasmon can be many eV wide, and another zero could have counted. Its energy hasn't been tested against measurement."], "structure": {"cell": {"a": 5.452, "b": 5.729, "c": 9.719, "beta": 123.09}, "sites": [["Ti", "4e", 0.1256, 0.0271, 0.2436], ["Ti", "4e", 0.2526, 0.6978, 0.0574], ["Ti", "4e", 0.3602, 0.1948, 0.0582], ["Co", "4e", 0.2937, 0.069, 0.7558], ["N", "2a", 0, 0, 0]], "relaxed_in": "r²SCAN", "starting_structure": "a calculated one from the Alexandria database"}, "values": {"unscreened_plasma_energy_of_free_electrons_eV": 1.53, "least_unscreened_plasma_energy_over_polarisations_eV": 1.38, "polarisation_of_plasmon_and_onset": "in the direction in which the crystal conducts best", "lowest_plasmon_eV": 15.48, "interband_onset_eV": null, "reflectance_percent": {"450 nm": 55, "550 nm": 53, "633 nm": 53, "650 nm": 53}, "permittivity_at_633_nm": {"ε1": 6.2, "ε2": 24}, "interband_ε2": {"0.5 eV": 66, "0.75 eV": 48, "1 eV": 36, "1.25 eV": 32, "1.5 eV": 29, "2 eV": 24, "3 eV": 19, "5 eV": 8.3}, "colour_CIELAB": {"L*": 78, "a*": 0, "b*": -1, "C*": 2}, "sunlight_absorbed_by_an_opaque_piece_percent": 44, "daylight_through_a_10_nm_film_percent": 18, "width_of_hyperbolic_range_eV": 0.0, "absorption_of_a_small_sphere_in_water_um2_per_um3": {"400 to 700 nm": 11, "700 to 1350 nm": 4.0}, "mean_interband_ε2_from_800_to_2500_nm": 41}, "ground_state": {"method": "r²SCAN", "program": "dft", "energy_above_hull_meV_per_atom": 99, "magnetic_order": "none"}, "notes_on_the_results": {"notes": ["The free electrons' plasma energy is 1.53 eV (1.6 along b, 1.6 at 53° from c and 1.4 at 20° from a). The plasmon is given for light polarised in the direction in which the crystal conducts best. That polarisation's ε₁ first rises through zero at 3.04 eV, but with an ε₂ of 18 that is too damped to count as a plasmon. The lowest zero that is sharp, or has little loss, is the plasmon at 15.48 eV.", "For light polarised in the direction in which the crystal conducts best, the ε₂ of the transitions between bands is already over 1 at 0.3 eV, the lowest energy that is looked at, so no onset is given. A clear window, in which it stays under 1 just above the plasmon, is looked for only where the plasmon lies under 5 eV.", "At 633 nm, depending on the polarisation, the reflectance runs from 51 to 56%, a contrast of 5 points.", "The absorption of a small sphere of it in water has no strong, clear peak between 0.5 and 5 eV, but rises to 64 μm² per μm³ by 5 eV. The sphere's plasmon needs ε₁ near −3.5 and a small ε₂.", "From 2.59 eV to 3.01 eV, ε₁ is negative for one polarisation and positive for another, and that is the widest of several such stretches. But to count as hyperbolic it has to be larger in size than ε₂ in both, and no such range is 0.05 eV wide. Within that stretch it comes nearest at 2.77 eV, where ε is −1.1 + 23i along a and 0.93 + 22i perpendicular to the ab plane."]}, "run_times": {"this_property": ["r²SCAN single point with independent-particle optics (18 atoms, 240 k-points, 120-point k-mesh for the optics, 271 bands, k·p interpolation between the k-points): 2.1 min on 16 vCPUs (Intel Xeon)."]}}